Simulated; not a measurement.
{"formula": "Ba2CuF6", "space_group": "Cmce", "property": "electronic permittivity and Born charges", "method": {"name": "HSE06 perturbation theory, with the ions held, on the structure from r²SCAN, in its magnetic order", "program": "dft", "known_error": "In our tests of HSE06 on 15 magnetic insulators, beside four in which it gave no value or didn't finish, the electronic permittivity was typically 6% from the measured one, and no crystal's mean error was much over 10%, except in two compounds of Eu, whose values were 20 and 51% too high."}, "notes": ["The indices and the reflectance, at normal incidence, hold well below the gap and above the vibrations, and the polarisability is by Clausius and Mossotti's relation. A single permittivity is a mean over directions, and the single index and the reflectance follow from the mean electronic permittivity. The principal indices are listed lowest first, and the birefringence is their spread.", "Tensors have x along a and y in the plane of a and b, and a Born tensor is that of the atom at its site's listed position, with a row for each direction of the field. An element's sites are numbered in the structure's order.", "The structure's stability wasn't tested in HSE06.", "The remaining notes are on the crystal's structure and ground state.", "r²SCAN can choose the wrong magnetic order, or give one to a crystal that really has none."], "caution": "The crystal's structure or ground state is in some doubt; see the notes after the results.", "structure": {"cell": {"a": 15.785, "b": 5.831, "c": 5.925}, "sites": [["Ba", "8d", 0.35, 0, 0], ["Cu", "4a", 0, 0, 0], ["F", "8d", 0.1188, 0, 0], ["F", "8e", 0.25, 0.248, 0.25], ["F", "8f", 0, 0.2843, 0.1687]], "relaxed_in": "r²SCAN", "starting_structure": "a measured one from the Crystallography Open Database"}, "values": {"electronic_permittivity": 2.46, "refractive_index": 1.57, "principal_refractive_indices": [1.559, 1.575, 1.575], "birefringence": 0.016, "reflectance_below_the_gap": 0.049, "electronic_polarisability_Å3_per_formula_unit": 10.7, "electronic_permittivity_tensor": [[2.48, 0, 0], [0, 2.48, 0], [0, 0, 2.43]], "born_charges_e": [{"site": "Ba", "mean": 2.67, "tensor": [[2.72, 0, 0], [0, 2.68, -0.06], [0, -0.03, 2.62]]}, {"site": "Cu", "mean": 2.04, "tensor": [[2.15, 0, 0], [0, 2.12, 0.13], [0, 0.2, 1.84]]}, {"site": "F1", "mean": -1.15, "tensor": [[-1.3, 0, 0], [0, -1.08, 0.02], [0, 0.01, -1.05]]}, {"site": "F2", "mean": -1.34, "tensor": [[-1.42, 0, 0.01], [0, -1.3, 0], [0.02, 0, -1.31]]}, {"site": "F3", "mean": -1.21, "tensor": [[-1.08, 0, 0], [0, -1.36, -0.28], [0, -0.32, -1.18]]}]}, "ground_state": {"method": "r²SCAN", "program": "dft", "energy_above_hull_meV_per_atom": 0, "magnetic_order": "ferromagnetic", "kind_of_order_is_decided_in_this_method": false}, "notes_on_the_results": {"notes": ["The remaining notes are on the crystal's structure and ground state.", "The crystal's relaxation moved far from the starting structure.", "The magnetic order is undecided, since the lowest states are too close to rank with confidence.", "Without a U, the gap in r²SCAN of a compound with moments on an open d shell can be several times too narrow."]}, "run_times": {"this_property": ["HSE06 single point (18 atoms, 3×3×3 k-mesh, spin-polarised): 27 s on 16 vCPUs (AMD EPYC).", "HSE06 DFPT permittivity and Born charges with their ground state (18 atoms, 3×3×3 k-mesh, spin-polarised): 8.1 min on 32 vCPUs (AMD EPYC).", "Together these used 4.5 vCPU-hours."]}}